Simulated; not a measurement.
{"formula": "Ca4Zn3FeSi8O24", "space_group": "P1", "property": "effective masses", "method": {"name": "r²SCAN+U without spin–orbit coupling or phonons, as the bare bands' conductivity masses, averaged over each edge's carriers at 300 K", "program": "The DFT code and BoltzTraP2 26.3.1"}, "notes": ["A carrier's mass is the harmonic mean over directions.", "The distance to the next band is the least at one k-point, among the states within 0.1 eV of the edge.", "A density-of-states mass is that of one band with both spins which would hold as many carriers.", "The moments are held in their order, which a real crystal may have lost at 300 K. Another order, even of nearly the same energy, can halve or double a heavy mass.", "Values are capped at 50 mₑ. A heavier mass is only rough, and the interpolation's noise can make it far too light.", "The calculated cell is nearly 2 copies of a smaller one. That folds the bands, so the next band can be the same one, brought from another wavevector.", "These masses can depend strongly on the U, and with the same U two codes differed by a quarter in one of our tests. Real carriers in such a crystal may hop as small polarons, which are left out.", "The remaining notes are on the crystal's structure and ground state.", "In our tests on oxides, the gap in r²SCAN with a U missed measured ones by 0.5 eV on average, and was about as often too wide as too narrow.", "r²SCAN+U can choose the wrong magnetic order, or give one to a crystal that really has none."], "caution": "Some of these results are doubtful; see the notes after them.", "values": {"electron_mass_mₑ": 0.43, "electron_masses_by_direction_mₑ": {"at 21° from [1−11]": 0.42, "at 20° from [111]": 0.43, "at 28° from a": 0.45}, "electron_density_of_states_mass_mₑ": 0.3, "effective_density_of_conduction_states_at_300_K_per_cm3": 4.1e+18, "distance_to_the_next_conduction_band_of_its_spin_eV": 0.43, "distance_to_the_conduction_bottom_of_the_other_spin_eV": 0.04, "hole_mass_mₑ": "over 50", "hole_masses_by_direction_mₑ": {"along a": "over 50", "at 5° from the normal to the ac plane": "over 50", "at 2° from the normal to the ab plane": "over 50"}, "hole_density_of_states_mass_mₑ": 14, "effective_density_of_valence_states_at_300_K_per_cm3": 1.3e+21, "distance_to_the_next_valence_band_of_its_spin_eV": 2.09, "distance_to_the_valence_top_of_the_other_spin_eV": 1.34}, "structure": {"cell": {"a": 5.259, "b": 6.633, "c": 13.322, "alpha": 90.73, "beta": 101.26, "gamma": 101.46}, "sites": [["Ca", "1a", 0, 0, 0], ["Ca", "1a", 0.2006, 0.3996, 0.7031], ["Ca", "1a", 0.4941, 0.9955, 0.5009], ["Ca", "1a", 0.7018, 0.3973, 0.2007], ["Zn", "1a", 0.3048, 0.6044, 0.3038], ["Zn", "1a", 0.3976, 0.7935, 0.8988], ["Zn", "1a", 0.8031, 0.6051, 0.805], ["Fe", "1a", 0.8966, 0.7908, 0.3976], ["Si", "1a", 0.0606, 0.5061, 0.0413], ["Si", "1a", 0.1408, 0.8932, 0.6638], ["Si", "1a", 0.2369, 0.0778, 0.253], ["Si", "1a", 0.4682, 0.3206, 0.9486], ["Si", "1a", 0.5563, 0.5037, 0.542], ["Si", "1a", 0.6427, 0.8913, 0.1602], ["Si", "1a", 0.7328, 0.0788, 0.7553], ["Si", "1a", 0.9653, 0.3185, 0.4494], ["O", "1a", 0.0599, 0.6726, 0.9549], ["O", "1a", 0.0819, 0.5867, 0.1563], ["O", "1a", 0.1188, 0.81, 0.5495], ["O", "1a", 0.1417, 0.727, 0.7505], ["O", "1a", 0.2395, 0.9053, 0.3361], ["O", "1a", 0.2685, 0.3285, 0.5182], ["O", "1a", 0.2917, 0.3689, 0.0359], ["O", "1a", 0.3346, 0.0903, 0.9076], ["O", "1a", 0.3678, 0.3087, 0.2941], ["O", "1a", 0.4137, 0.0308, 0.1657], ["O", "1a", 0.428, 0.0693, 0.6876], ["O", "1a", 0.4706, 0.4941, 0.8657], ["O", "1a", 0.5507, 0.6682, 0.455], ["O", "1a", 0.5817, 0.5851, 0.6571], ["O", "1a", 0.6207, 0.8114, 0.0453], ["O", "1a", 0.6402, 0.723, 0.2456], ["O", "1a", 0.7305, 0.9043, 0.8378], ["O", "1a", 0.7727, 0.3306, 0.017], ["O", "1a", 0.7862, 0.3658, 0.5355], ["O", "1a", 0.8362, 0.0867, 0.4092], ["O", "1a", 0.8675, 0.3089, 0.7967], ["O", "1a", 0.9093, 0.0305, 0.6682], ["O", "1a", 0.9312, 0.066, 0.1854], ["O", "1a", 0.9673, 0.4909, 0.3655]], "relaxed_in": "r²SCAN+U (U = 2.5 eV on Fe)", "starting_structure": "a calculated one from the Materials Project"}, "ground_state": {"method": "r²SCAN+U", "program": "dft", "energy_above_hull_meV_per_atom": 8, "magnetic_order": "ferromagnetic", "kind_of_order_is_decided_in_this_method": false}, "notes_on_the_results": {"notes": ["Holes: 76 mₑ along a, 2100 at 5° from the normal to the ac plane and 6300 at 2° from the normal to the ab plane, with a harmonic mean of 220. Their density-of-states mass, that of one band with both spins which would hold as many carriers as all their valleys do, is 13.8 mₑ. At the edge's own wavevector, the next band of its spin lies 2.14 eV lower. Among the states within 0.1 eV of the edge, that vertical distance falls to about 2.09 eV. The other spin's edge lies about 1.34 eV lower.", "The remaining notes are on the crystal's structure and ground state.", "The magnetic order is undecided, since the lowest states are too close to rank with confidence."], "on_the_method": {"known_error": "We have no test on magnets or on bands as narrow as its holes', whose masses depend strongly on the functional and the U, and whose real carriers often hop as small polarons."}}, "run_times": {"this_property": ["r²SCAN+U single point with band energies, 7 runs (40 atoms, 96 k-points, spin-polarised): from 2.6 min (bands at 71 k-points) to 5.1 min (bands at 210 k-points) on 16 vCPUs (AMD EPYC), summing to 29 min.", "BoltzTraP2, band interpolation and Boltzmann transport (40 atoms, 3 bands, 364 irreducible k-points): 6 s on 4 vCPUs (AMD EPYC).", "Together these used 7.8 vCPU-hours."]}}